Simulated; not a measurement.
{"formula": "Mg4RhSn2", "space_group": "Cmmm", "property": "Bader charges", "method": {"name": "r²SCAN, with Bader's analysis of the density", "program": "our DFT code", "known_error": "In our tests on over 100 crystals, our DFT code's and VASP's mean charges of an element differed by 0.01 e in the median, and by about 0.3 e at most, in perchlorates, where our DFT code's match a calculation with all the electrons."}, "notes": ["A Bader charge is not an oxidation state: in a salt it's usually smaller, and in an alloy it also counts how the atoms share the space.", "Our own script averages the atoms' charges, and gives any maximum of the density on a bond between two like atoms of a non-metal or metalloid to those atoms.", "Electrons between the atoms, as in an electride, count as an atom's unless the density has a maximum there.", "The values leave out spin–orbit coupling."], "structure": {"cell": {"a": 8.069, "b": 8.411, "c": 4.336}, "sites": [["Mg", "4e", 0.25, 0.25, 0], ["Mg", "4h", 0.2781, 0, 0.5], ["Rh", "2a", 0, 0, 0], ["Sn", "4j", 0, 0.2184, 0.5]], "relaxed_in": "r²SCAN", "starting_structure": "a calculated one from the Alexandria database"}, "values": {"mean_charges_e": {"Mg": 1.48, "Rh": -2.21, "Sn": -1.86}, "mean_basin_volumes_Å3": {"Mg": 7.7, "Rh": 35.3, "Sn": 40.6}}, "ground_state": {"method": "r²SCAN", "program": "our DFT code", "energy_above_hull_meV_per_atom": 112, "magnetic_order": "none"}, "run_times": {"this_property": ["Our DFT code, r²SCAN single point with Bader charges (7 atoms, 588 k-points): 19 s on 4 vCPUs (AMD EPYC)."]}}